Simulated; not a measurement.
{"formula": "MnGa4", "space_group": "Im-3m", "property": "a calculation that gave no result", "of": {"calculation": "magnetocrystalline anisotropy", "settings": {"functional": "r2SCAN", "self-consistent": false}}, "method": {"name": "magnetocrystalline anisotropy, for the crystal as relaxed in r²SCAN", "program": "dft"}, "notes": ["The remaining notes are on the crystal's structure and ground state.", "r²SCAN can give a metal moments that are too large, or that the real one lacks, and can choose the wrong order."], "structure": {"cell": {"a": 5.568}, "sites": [["Mn", "2a", 0, 0, 0], ["Ga", "8c", 0.25, 0.25, 0.25]], "relaxed_in": "r²SCAN", "starting_structure": "a calculated one from the Materials Project"}, "ground_state": {"method": "r²SCAN", "program": "dft", "energy_above_hull_meV_per_atom": 0, "magnetic_order": "antiferromagnetic"}, "notes_on_the_results": {"notes": ["It gave no orbital moments. Spin–orbit coupling is added to the collinear state by second variation. In r²SCAN the spin moments within atomic spheres are Mn ±1.88 μB. The crystal and its order are cubic, so to second order in the coupling no direction is favoured. The fourth-order constant that is left isn't calculated. In a metal it is usually some hundredths of a MJ/m³, but can be much more where an atom has a large orbital moment. Orbital moments within atomic spheres are all under 0.002 μB. The finest k-mesh has 256 points, with 102 empty bands and a smearing of 0.1 eV."]}, "run_times": {"this_calculation": ["r²SCAN single point with force-theorem magnetic anisotropy (10 atoms, 256 k-points, spin-polarised): 68 s on 4 vCPUs (Intel Xeon)."]}}